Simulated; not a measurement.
{"formula": "Mn2Si", "space_group": "Immm", "property": "relaxed structure and formation energy", "method": {"name": "r²SCAN", "program": "dft", "known_error": "On magnetic metals in our tests, it missed measured formation enthalpies by 0.08 eV per atom and volumes by 2% on average. Its competing phases and elements may have used any of our builds. Put on one zero, their energies agreed within 0.13 meV per atom in nine of ten, but about one magnetic run in fifty ended in another state."}, "notes": ["A learned potential took the relaxation's first steps, and DFT finished it. No distortion of lower symmetry was looked for, except any that an order of spins or orbitals brings, so the crystal may be unstable against one.", "The hull is built from a list of measured and predicted phases of these elements, in the same method. Most of those were relaxed by a learned potential and then loosely by DFT, which in a few left the potential's cell as it was.", "In our tests the cohesive energies of 22 transition metals missed by 0.4 eV per atom on average, and a compound carries its elements' errors in proportion.", "The states at the Fermi level are averaged over about 0.1 eV.", "The formation energy is relative to antiferromagnetic δ-Mn (lower in r²SCAN than its usual form) and diamond Si.", "r²SCAN can give a metal moments that are too large, or that the real one lacks, and can choose the wrong order.", "r²SCAN's large moments on Mn made several metals' volumes over 5% too large in our tests."], "caution": "Some of these results are doubtful; see the notes after them.", "values": {"formation_energy_eV_per_atom": -0.218, "energy_above_hull_meV_per_atom": 128, "cohesive_energy_eV_per_atom": 3.93, "band_gap_eV": 0.0, "states_at_fermi_level_per_eV_per_atom": 0.49, "unenhanced_sommerfeld_coefficient_mJ_per_K2_per_mol_of_atoms": 1.15, "density_g_per_cm3": 6.02, "volume_Å3_per_atom": 12.69, "magnetic_order": "antiferromagnetic", "kind_of_order_is_decided_in_this_method": true, "net_moment_μB_per_formula_unit": 0.0, "dimensions_of_bonding": 3, "is_polar": false, "nearest_neighbours_Å": {"Mn–Mn": 2.48, "Mn–Si": 2.57}, "neighbours": {"Mn": "7 Mn (1 at 2.48, 4 at 2.63 and 2 at 2.79 Å) and 5 Si (1 at 2.57 and 4 at 2.59 Å) [cuboctahedron]", "Si": "10 Mn (2 at 2.57 and 8 at 2.59 Å) and 2 Si at 2.79 Å [cuboctahedron]"}, "lowest_mixture_of_other_formulas": [{"formula": "Mn5Si3", "space_group": "P6_3/mcm", "share_of_atoms": 0.667, "formation_energy_eV_per_atom": -0.378, "structure_is_from": "the Materials Project"}, {"formula": "Mn3Si", "space_group": "I4/mmm", "share_of_atoms": 0.333, "formation_energy_eV_per_atom": -0.283, "structure_is_from": "our own calculations"}], "energy_above_that_mixture_meV_per_atom": 128}, "measured": ["Measured on Mn2Si (phase not stated): density 6.2 g/cm³ (288 K)."], "structure": {"cell": {"a": 2.789, "b": 3.578, "c": 7.626}, "sites": [["Mn", "4i", 0, 0, 0.3372], ["Si", "2a", 0, 0, 0]], "relaxed_in": "r²SCAN", "before_relaxation": {"source": "a calculated one from the Alexandria database", "space_group": "C2/m", "cell": {"a": 8.477, "b": 2.67, "c": 6.199, "beta": 110.05}, "sites": [["Mn", "4i", 0.1501, 0, 0.0412], ["Mn", "4i", 0.1813, 0, 0.6296], ["Si", "4i", 0.4767, 0, 0.7134]]}}, "notes_on_the_results": {"notes": ["The crystal's relaxation began in space group C2/m with 6 atoms in the primitive cell, and ended within 0.03 Å of the higher symmetry of space group Immm.", "Another structure of this formula, one built by analogy with a form of Ni₂Si, in space group Pnma, lies 50 meV per atom below the crystal. That structure has a formation energy of −0.268 eV per atom and 12.4 Å³ per atom, and is listed with 12 atoms in its primitive cell. On its own mesh of k-points, that structure's gap is zero in r²SCAN.", "In its magnetic order, a distortion strains the crystal by up to 1.8% and shifts atoms by up to 0.01 Å, which is averaged out in the structure that is given."]}, "run_times": {"relaxation_and_ground_state": ["The learned potential PET-OMat, first guess at the structure, which DFT may not use (6 atoms): 7 s on 4 vCPUs (Intel Xeon).", "r²SCAN single point (6 atoms, 144 k-points, spin-polarised): 1.9 min on 4 vCPUs (AMD EPYC).", "r²SCAN single point, 2 runs (6 atoms, spin-polarised, light settings): 94 s (800 k-points) and 1.9 min (768 k-points) on 16 vCPUs (AMD EPYC).", "r²SCAN relaxation, 6 runs (spin-polarised): from 10 s (6 atoms, 525 k-points, 4 steps) to 34 s (12 atoms, 240 k-points, 10 steps) on 16 vCPUs (AMD EPYC), summing to 2.3 min.", "r²SCAN single point, 12 runs (6 atoms, spin-polarised, light settings): from 10 s (576 k-points) to 27 s (768 k-points) on 4 vCPUs (AMD EPYC), summing to 3.4 min.", "r²SCAN single point, 20 runs (spin-polarised): from 6 s (6 atoms, 750 k-points, light settings) to 22 s (12 atoms, 616 k-points) on 16 vCPUs (AMD EPYC), summing to 4.0 min.", "r²SCAN single point with band energies, 2 runs (6 atoms, 1,210 k-points, spin-polarised): 19 s (bands at 699 k-points) and 20 s (bands at 700 k-points) on 16 vCPUs (AMD EPYC).", "Together these used 3.1 vCPU-hours."]}}